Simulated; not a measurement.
{"formula": "ScMgPtAu", "space_group": "F-43m", "property": "Bader charges", "method": {"name": "r²SCAN, with Bader's analysis of the density", "program": "our DFT code", "known_error": "In our tests on over 100 crystals, our DFT code's and VASP's mean charges of an element differed by 0.01 e in the median, and by about 0.3 e at most, in perchlorates, where our DFT code's match a calculation with all the electrons."}, "notes": ["A Bader charge is not an oxidation state: in a salt it's usually smaller, and in an alloy it also counts how the atoms share the space.", "Our own script averages the atoms' charges, and gives any maximum of the density on a bond between two like atoms of a non-metal or metalloid to those atoms.", "Electrons between the atoms, as in an electride, count as an atom's unless the density has a maximum there.", "The values leave out spin–orbit coupling."], "structure": {"cell": {"a": 6.542}, "sites": [["Sc", "4a", 0, 0, 0], ["Mg", "4b", 0.5, 0.5, 0.5], ["Pt", "4c", 0.25, 0.25, 0.25], ["Au", "4d", 0.75, 0.75, 0.75]], "relaxed_in": "r²SCAN", "starting_structure": "a calculated one from the Open Quantum Materials Database"}, "values": {"mean_charges_e": {"Sc": 1.69, "Mg": 1.61, "Pt": -1.82, "Au": -1.47}, "mean_basin_volumes_Å3": {"Sc": 10.2, "Mg": 5.6, "Pt": 27.9, "Au": 26.4}}, "ground_state": {"method": "r²SCAN", "program": "our DFT code", "energy_above_hull_meV_per_atom": 22, "magnetic_order": "none"}, "run_times": {"this_property": ["Our DFT code, r²SCAN single point with Bader charges (4 atoms, 15×15×15 k-mesh): 12 s on 4 vCPUs (AMD EPYC)."]}}